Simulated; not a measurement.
{"formula": "Sc2HfSi2", "space_group": "P4/mbm", "property": "magnetic moments under pressure", "method": {"name": "r²SCAN, from cells of slightly less and more volume with the shape and atoms relaxed, at 0 K", "program": "dft", "known_error": "In our tests of r²SCAN on three strongly magnetic metals, the net moment's fall with pressure was within 12% of the measured one in two of them, but three times too small in YFe₂, and in 29 crystals whose d ln m/d ln V was 1 or more, another meta-GGA found no magnetic order in half, and typically differed by a factor of two in the rest."}, "notes": ["The values leave out spin–orbit coupling."], "caution": "Some of these results are doubtful; see the notes after them.", "values": {"log_moment_slope_with_log_volume": null, "hydrostatic_bulk_modulus_GPa": 101}, "structure": {"cell": {"a": 7.024, "c": 3.833}, "sites": [["Sc", "4g", 0.1738, 0.6738, 0], ["Hf", "2b", 0, 0, 0.5], ["Si", "4h", 0.3752, 0.8752, 0.5]], "relaxed_in": "r²SCAN", "starting_structure": "a calculated one from the Alexandria database"}, "ground_state": {"method": "r²SCAN", "program": "dft", "energy_above_hull_meV_per_atom": 98, "magnetic_order": "ferromagnetic", "kind_of_order_is_decided_in_this_method": false}, "notes_on_the_results": {"notes": ["With 2% less and more volume (steps of 0.02 in ln V), and the shape and atoms relaxed, in the same magnetic order, the pressure changes by +2.08 and −1.95 GPa, which is a bulk modulus of 101 GPa. Each 1% of volume changes a by 0.19% and c by 0.63%.", "The integral of the spin density's size, which is 0.10 μB per atom, changes by −0.13% when squeezed and by −6.58% when stretched. Those make no single slope, as where the spin state changes. The squeezed side alone gives a d ln m/d ln V of 0.06 and the stretched side −3.29, and neither counts as a result.", "The remaining notes are on the crystal's structure and ground state.", "The magnetic order is undecided, since the lowest states are too close to rank with confidence. DFT often gives a metal weak moments that the real one lacks, so this one's may not be real."]}, "run_times": {"this_property": ["r²SCAN relaxation in a fixed cell, 7 runs (10 atoms, 450 k-points, spin-polarised): from 22 s (2 steps) to 52 s (3 steps) on 16 vCPUs (Intel Xeon), summing to 4.0 min."]}}